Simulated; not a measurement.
{"formula": "Ag3IrF7", "space_group": "Cm", "property": "band gap and magnetic moments under pressure", "method": {"name": "r²SCAN, from cells of slightly less and more volume with the shape and atoms relaxed, at 0 K", "program": "dft", "known_error": "In our tests of r²SCAN on nine mostly stiff crystals without moments, the gap's dE/d ln V was on average 1.0 eV from the measured one and its dE/dP 7 meV per GPa, though a soft crystal's error per GPa can be many times that, and those tests say nothing of a magnet's slopes."}, "notes": ["The values leave out spin–orbit coupling.", "The remaining notes are on the crystal's structure and ground state.", "The ground state's two gaps alone don't show whether spin–orbit coupling has inverted the bands.", "The magnetic orders were compared without spin–orbit coupling, which is strong on Ir, and can change which is lowest.", "r²SCAN can choose the wrong magnetic order, or give one to a crystal that really has none."], "caution": "The crystal's structure or ground state is in some doubt; see the notes after the results.", "values": {"gap_slope_with_pressure_meV_per_GPa": null, "gap_slope_with_log_volume_eV": null, "least_direct_gap_slope_with_log_volume_eV": null, "log_moment_slope_with_log_volume": null, "hydrostatic_bulk_modulus_GPa": null}, "structure": {"cell": {"a": 8.263, "b": 7.497, "c": 5.935, "beta": 119.94}, "sites": [["Ag", "2a", 0, 0, 0], ["Ag", "4b", 0.0219, 0.2313, 0.4138], ["Ir", "2a", 0.5185, 0, 0.9295], ["F", "2a", 0.0332, 0, 0.6497], ["F", "2a", 0.3961, 0, 0.1457], ["F", "2a", 0.6548, 0, 0.7325], ["F", "4b", 0.1757, 0.3124, 0.1609], ["F", "4b", 0.3649, 0.1863, 0.7011]], "relaxed_in": "r²SCAN", "starting_structure": "a calculated one from the Alexandria database"}, "ground_state": {"method": "r²SCAN", "program": "dft", "energy_above_hull_meV_per_atom": 17, "band_gap_eV": 0.28, "band_gap_with_spin_orbit_eV": 0.22, "magnetic_order": "ferromagnetic", "kind_of_order_is_decided_in_this_method": false}, "notes_on_the_results": {"notes": ["Under pressure the cell's shape doesn't follow smoothly, so the numbers that follow may be far off, and don't count as results. With 1% less and more volume (steps of 0.01 in ln V), and the shape and atoms relaxed, in the same magnetic order, the pressure changes by +0.43 and −0.38 GPa, which is a bulk modulus of 40.4 GPa. Each 1% of volume changes a by 1.30%, b by −0.33% and c by 0.52%, and the angles too. The r²SCAN gap changes by −10 meV when squeezed and by +11 meV when stretched, so dE/d ln V is 1.04 eV and dE/dP is −25.7 meV per GPa. The least direct gap changes by −9 meV when squeezed and by +10 meV when stretched, so its dE/d ln V is 0.91 eV and its dE/dP is −22.5 meV per GPa. The integral of the spin density's size, which is 0.10 μB per atom, changes by −0.02% when squeezed and by +0.01% when stretched, so d ln m/d ln V is 0.02. The net moment doesn't change.", "The remaining notes are on the crystal's structure and ground state.", "The magnetic order is undecided, since the lowest states are too close to rank with confidence.", "The gap depends on the order: in r²SCAN and on the same k-points, another state, with opposed spins and no net moment, has a gap that is 0.10 eV wider.", "Without a U, the gap in r²SCAN of a compound with moments on an open d shell can be several times too narrow.", "Spin–orbit coupling takes the ground state's largest spin moment from 0.47 to 0.31 μB."]}, "run_times": {"this_property": ["r²SCAN relaxation in a fixed cell, 9 runs (11 atoms, 245 k-points, spin-polarised): from 26 s (1 step) to 62 s (7 steps) on 16 vCPUs (AMD EPYC), summing to 7.0 min.", "r²SCAN single point with band energies, 3 runs (11 atoms, 245 k-points, spin-polarised): from 34 s to 36 s (both of those: bands at 226 k-points) on 16 vCPUs (AMD EPYC), summing to 1.7 min.", "Together these used 2.3 vCPU-hours."]}}